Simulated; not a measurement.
{"formula": "Nb2FeGa3", "space_group": "P6_3/mmc", "property": "magnetic ground state among collinear orders", "method": {"name": "r²SCAN", "program": "dft", "known_error": "On metals of V to Ni other than oxides and halides in our tests, it told rightly whether a magnet has a net moment or is an antiferromagnet in 82 of 96, made strong magnets' net moments 14% too large on average, and gave moments to 13 of 22 that have no magnetic order. Its competing phases and elements may have used any of our builds. Put on one zero, their energies agreed within 0.13 meV per atom in nine of ten, but about one magnetic run in fifty ended in another state."}, "notes": ["The moments are spins alone, and a site's is that within a sphere whose radius is about 0.4 of its atom's shortest bond.", "Plain r²SCAN's moments in the antiferromagnetic metals that we tested were about right where the measured ones are large, but 1 to 2 μB too high where those are about 2 μB or less. Plain r²SCAN also gives moments, small or large, to many metals that have no magnetic order."], "caution": "Some of these results are doubtful; see the notes after them.", "structure": {"cell": {"a": 5.056, "c": 8.025}, "sites": [["Nb", "4f", "1/3", "2/3", 0.0662], ["Fe", "2a", 0, 0, 0], ["Ga", "6h", 0.8312, 0.6624, 0.25]], "relaxed_in": "r²SCAN", "starting_structure": "a calculated one from the Alexandria database"}, "values": {"magnetic_order": "antiferromagnetic", "kind_of_order_is_decided_in_this_method": true, "net_moment_μB_per_formula_unit": 0.0, "site_moments_μB": {"Nb": [0.05, -0.05], "Fe": [2.4, -2.4]}, "list_of_orders": [{"order": "the ground state's order (spins opposed in all of the Fe–Fe pairs at 4.04 Å and none at 5.04 Å)", "energy_meV_per_magnetic_atom": -92}, {"order": "spins opposed in half of the Fe–Fe pairs at 4.04 Å and none at 5.04 Å", "energy_meV_per_magnetic_atom": -31}, {"order": "spins opposed in all of the Fe–Fe pairs at 4.04 Å and 2/3 at 5.04 Å", "energy_meV_per_magnetic_atom": -30}, {"order": "spins opposed in half of the Fe–Fe pairs at 4.04 Å and 2/3 at 5.04 Å", "energy_meV_per_magnetic_atom": -0.7}, {"order": "parallel spins", "energy_meV_per_magnetic_atom": 0}]}, "ground_state": {"method": "r²SCAN", "program": "dft", "energy_above_hull_meV_per_atom": 0}, "notes_on_the_results": {"notes": ["By their coarse meshes of k-points, the list's energies can be several meV off.", "Spins are opposed in all of the Fe–Fe pairs at 4.01 Å and in none at 5.06 Å. The spins form alternating (001) layers, 4.0 Å apart.", "This is the lowest state found from 12 collinear starts. The list's distances and energies, per Fe, are from rougher runs with fewer k-points, on the structure relaxed from parallel spins. With the two compared states relaxed and with the full k-points, this state lies 101 meV per Fe below parallel spins. The list leaves out further states, from +32 up."]}}